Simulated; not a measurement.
{"pair": "Ne–Sc", "atomic_numbers": [10, 21], "series": ["Short-range repulsion between Ne and another atom", "Short-range repulsion between Sc and another atom"], "about": "The energy of two neutral atoms as they're pushed together, over that of the separate atoms in the same method. It sets how an ion scatters and slows in plasma etching, sputtering and implantation. Each value is that of the lowest electronic state found with the nuclei at rest. A real collision can be too fast to stay in that state, and can eject electrons, and in a solid the neighbours change the last few eV.", "method": "All-electron calculations in PySCF, spin-unrestricted, with scalar relativity (spin-free X2C), Gaussian nuclei, density fitting and no spin–orbit coupling. The basis is Dyall's uncontracted all-electron triple-zeta one, to which we added even-tempered diffuse functions, and d and f functions in its gaps. It has no counterpoise correction. Of the functionals, r²SCAN is the main one, and only ωB97M-V has a term for dispersion.", "search": "At each distance r²SCAN searched the spins and the numbers of filled σ, π, δ and φ orbitals, in the like double-zeta basis, with real orbitals and the symmetry C2v. It moved one electron at a time, tried the neighbouring distances' configurations and orbitals, and tried opposite spins on the two atoms. The other methods ranked up to twelve of its configurations within 2 eV of its lowest, in that basis. Its own lowest few and each of theirs were then run in the triple-zeta basis, where each method gives its lowest. They all start from r²SCAN's orbitals, so they can miss a state that it puts higher or lacks, as where Hartree–Fock would part the two spins further, or slide into another of the same symmetry. No solution's stability was tested, so one may be a saddle point, and too high. For each free atom, up to eight within 2 eV were run in every method. A d-block atom was also run from every high-spin filling of its s and d orbitals, and of their hybrids. Under about 100 eV, Hartree–Fock then made a like search of its own for the pair, and gives the lower of its two results. MP2 and CCSD(T) weren't run on that search's states.", "correlated_methods": "CCSD(T) is unrestricted MP2 in the triple-zeta basis, plus the difference between CCSD(T) and MP2 in the double-zeta one, without its highest empty orbitals. For the pair it's the lowest over the configurations that are lowest in r²SCAN, ωB97M-V or MP2. A run with an amplitude over 0.6 has broken down, and isn't counted, for the pair or for an atom. CCSD(T) also needs the same Hartree–Fock determinant in both bases. So under 100 eV it isn't given where a jump in the difference between their MP2 correlation energies suggests otherwise, as at about 0.2% of points. MP2 and CCSD(T) correlate all 31 electrons.", "formulas": "ZBL, Kr–C and Molière aren't calculations of this pair. They're the general screened Coulomb formulas that simulators of sputtering and implantation use, with the last two on Firsov's screening length, as in SDTrimSP's manual (Mutzke et al., report IPP 2019-02).", "numerical_checks": "A sample of 89 pairs was searched again, about twice as widely. Atoms with open d shells are the hardest to search, and there is one such atom in 39 of those pairs, and two in 14. Of the sample's 1845 distances, the second search was over 0.05 eV lower at 5 (at worst by 0.08 eV, for Mg–La at 2.2 Å, or 4% of its energy of 2.11 eV), and the first at 4 (at worst by 0.12 eV, for Br–Zr at 2 Å, or 7.1% of its energy of -1.67 eV). At 24 test geometries of 12 pairs, a much finer grid, exact integrals on the same density, and dropping fewer nearly dependent functions each moved r²SCAN's repulsion by at most 0.004 eV, and at most 0.7%.", "lab_check": "This sort of pair hasn't been checked against measurements, which we have only for pairs of noble gases. Pairs of noble gases missed our check against 26 curves of 14 pairs, which were fitted to the scattering of fast beams between 1954 and 1974, and mostly come from one review (Leonas, Sov. Phys. Usp. 15, 266 (1973)). At the middles of those curves, from 0.4 to 78 eV, r²SCAN's closest approach is off by a mean 5.4% (the mark was 5%, the signed mean is +3.7% and the worst 13%), CCSD(T)'s by 5.4% and the ZBL formula's by 9.7%. In its changes between pairs, of a mean 0.61 Å, r²SCAN is off by 21% (the mark was a third), with the right sign in 219 of the 222 over 0.1 Å.", "free_atoms_in_r²SCAN": {"Ne": {"spin": 0, "highest_filled_level_eV": -13.97}, "Sc": {"spin": 1, "highest_filled_level_eV": -3.69}}, "energies_eV": [{"distance_Å": 0.125, "r²SCAN": 10496.5, "LDA": 10483.0, "PBE0": 10495.7, "ωB97M-V": 10499.6, "Hartree–Fock": 10507.8, "MP2": 10498.9, "CCSD(T)": 10500.7, "ZBL": 10141.3, "Kr–C": 10443.6, "Molière": 9993.5}, {"distance_Å": 0.15, "r²SCAN": 7670.5, "LDA": 7657.7, "PBE0": 7669.8, "ωB97M-V": 7673.6, "Hartree–Fock": 7681.0, "MP2": 7673.3, "CCSD(T)": 7674.7, "ZBL": 7381.6, "Kr–C": 7627.9, "Molière": 7309.9}, {"distance_Å": 0.2, "r²SCAN": 4432.2, "LDA": 4421.1, "PBE0": 4431.1, "ωB97M-V": 4434.3, "Hartree–Fock": 4439.3, "MP2": 4433.4, "CCSD(T)": 4434.5, "ZBL": 4295.5, "Kr–C": 4491.7, "Molière": 4325.0}, {"distance_Å": 0.25, "r²SCAN": 2769.5, "LDA": 2759.6, "PBE0": 2768.6, "ωB97M-V": 2771.2, "Hartree–Fock": 2776.3, "MP2": 2770.3, "CCSD(T)": 2771.3, "ZBL": 2711.8, "Kr–C": 2881.7, "Molière": 2804.8}, {"distance_Å": 0.3, "r²SCAN": 1852.1, "LDA": 1843.2, "PBE0": 1851.4, "ωB97M-V": 1853.7, "Hartree–Fock": 1858.5, "MP2": 1852.7, "CCSD(T)": 1853.9, "ZBL": 1807.7, "Kr–C": 1954.4, "Molière": 1937.0}, {"distance_Å": 0.35, "r²SCAN": 1312.7, "LDA": 1304.7, "PBE0": 1312.0, "ωB97M-V": 1314.1, "Hartree–Fock": 1318.6, "MP2": 1313.3, "CCSD(T)": 1314.4, "ZBL": 1254.2, "Kr–C": 1378.2, "Molière": 1399.8}, {"distance_Å": 0.4, "r²SCAN": 965.9, "LDA": 959.0, "PBE0": 965.4, "ωB97M-V": 967.2, "Hartree–Fock": 971.8, "MP2": 966.7, "CCSD(T)": 967.7, "ZBL": 897.6, "Kr–C": 1000.7, "Molière": 1046.2}, {"distance_Å": 0.45, "r²SCAN": 711.1, "LDA": 705.5, "PBE0": 710.9, "ωB97M-V": 712.4, "Hartree–Fock": 715.9, "MP2": 712.2, "CCSD(T)": 712.6, "ZBL": 658.9, "Kr–C": 743.3, "Molière": 801.9}, {"distance_Å": 0.5, "r²SCAN": 518.6, "LDA": 514.1, "PBE0": 518.3, "ωB97M-V": 519.7, "Hartree–Fock": 522.1, "MP2": 519.1, "CCSD(T)": 519.7, "ZBL": 493.8, "Kr–C": 562.6, "Molière": 626.6}, {"distance_Å": 0.6, "r²SCAN": 284.2, "LDA": 280.7, "PBE0": 284.0, "ωB97M-V": 285.2, "Hartree–Fock": 287.0, "MP2": 284.7, "CCSD(T)": 285.3, "ZBL": 291.5, "Kr–C": 337.0, "Molière": 398.8}, {"distance_Å": 0.7, "r²SCAN": 166.7, "LDA": 163.7, "PBE0": 166.5, "ωB97M-V": 167.5, "Hartree–Fock": 169.3, "MP2": 167.4, "CCSD(T)": 167.9, "ZBL": 181.1, "Kr–C": 211.7, "Molière": 263.7}, {"distance_Å": 0.8, "r²SCAN": 104.9, "LDA": 102.3, "PBE0": 104.7, "ωB97M-V": 105.6, "Hartree–Fock": 106.9, "MP2": 105.8, "CCSD(T)": 105.8, "ZBL": 116.9, "Kr–C": 137.9, "Molière": 178.8}, {"distance_Å": 0.9, "r²SCAN": 69.76, "LDA": 67.62, "PBE0": 69.58, "ωB97M-V": 70.1, "Hartree–Fock": 71.68, "MP2": 70.61, "CCSD(T)": 70.48, "ZBL": 77.74, "Kr–C": 92.57, "Molière": 123.4}, {"distance_Å": 1.0, "r²SCAN": 47.41, "LDA": 45.51, "PBE0": 47.33, "ωB97M-V": 47.8, "Hartree–Fock": 49.63, "MP2": 48.23, "CCSD(T)": 48.23, "ZBL": 52.92, "Kr–C": 63.6, "Molière": 86.38}, {"distance_Å": 1.1, "r²SCAN": 31.96, "LDA": 30.26, "PBE0": 31.95, "ωB97M-V": 32.37, "Hartree–Fock": 34.18, "MP2": 32.68, "CCSD(T)": 32.76, "ZBL": 36.72, "Kr–C": 44.53, "Molière": 61.09}, {"distance_Å": 1.2, "r²SCAN": 21.08, "LDA": 19.62, "PBE0": 21.12, "ωB97M-V": 21.47, "Hartree–Fock": 23.04, "MP2": 21.71, "CCSD(T)": 21.79, "ZBL": 25.91, "Kr–C": 31.65, "Molière": 43.57}, {"distance_Å": 1.3, "r²SCAN": 13.64, "LDA": 12.43, "PBE0": 13.71, "ωB97M-V": 13.99, "Hartree–Fock": 15.24, "MP2": 14.19, "CCSD(T)": 14.23, "ZBL": 18.55, "Kr–C": 22.78, "Molière": 31.3}, {"distance_Å": 1.4, "r²SCAN": 8.707, "LDA": 7.715, "PBE0": 8.797, "ωB97M-V": 9.011, "Hartree–Fock": 9.983, "MP2": 9.201, "CCSD(T)": 9.191, "ZBL": 13.46, "Kr–C": 16.56, "Molière": 22.62}, {"distance_Å": 1.5, "r²SCAN": 5.52, "LDA": 4.713, "PBE0": 5.62, "ωB97M-V": 5.78, "Hartree–Fock": 6.533, "MP2": 5.967, "CCSD(T)": 5.919, "ZBL": 9.885, "Kr–C": 12.14, "Molière": 16.43}, {"distance_Å": 1.6, "r²SCAN": 3.498, "LDA": 2.846, "PBE0": 3.603, "ωB97M-V": 3.719, "Hartree–Fock": 4.311, "MP2": 3.907, "CCSD(T)": 3.833, "ZBL": 7.34, "Kr–C": 8.959, "Molière": 11.99}, {"distance_Å": 1.8, "r²SCAN": 1.46, "LDA": 1.036, "PBE0": 1.562, "ωB97M-V": 1.62, "Hartree–Fock": 2.009, "MP2": 1.8, "CCSD(T)": 1.7, "ZBL": 4.172, "Kr–C": 4.959, "Molière": 6.455}, {"distance_Å": 2.0, "r²SCAN": 0.702, "LDA": 0.424, "PBE0": 0.789, "ωB97M-V": 0.819, "Hartree–Fock": 1.095, "MP2": 0.964, "CCSD(T)": 0.877, "ZBL": 2.459, "Kr–C": 2.791, "Molière": 3.519}, {"distance_Å": 2.2, "r²SCAN": 0.41, "LDA": 0.186, "PBE0": 0.474, "ωB97M-V": 0.488, "Hartree–Fock": 0.713, "MP2": 0.568, "CCSD(T)": 0.546, "ZBL": 1.495, "Kr–C": 1.59, "Molière": 1.938}, {"distance_Å": 2.4, "r²SCAN": 0.25, "LDA": 0.093, "PBE0": 0.303, "ωB97M-V": 0.313, "Hartree–Fock": 0.501, "MP2": 0.374, "CCSD(T)": 0.359, "ZBL": 0.933, "Kr–C": 0.914, "Molière": 1.076}, {"distance_Å": 2.6, "r²SCAN": 0.164, "LDA": 0.045, "PBE0": 0.202, "ωB97M-V": 0.209, "Hartree–Fock": 0.365, "MP2": 0.258, "CCSD(T)": 0.249, "ZBL": 0.595, "Kr–C": 0.53, "Molière": 0.602}, {"distance_Å": 2.8, "r²SCAN": 0.109, "LDA": 0.013, "PBE0": 0.134, "ωB97M-V": 0.136, "Hartree–Fock": 0.268, "MP2": 0.177, "CCSD(T)": 0.171, "ZBL": 0.387, "Kr–C": 0.309, "Molière": 0.338}, {"distance_Å": 3.0, "r²SCAN": 0.07, "LDA": -0.008, "PBE0": 0.084, "ωB97M-V": 0.083, "Hartree–Fock": 0.194, "MP2": 0.118, "CCSD(T)": 0.115, "ZBL": 0.255, "Kr–C": 0.181, "Molière": 0.191}, {"distance_Å": 3.25, "r²SCAN": 0.038, "LDA": -0.023, "PBE0": 0.043, "ωB97M-V": 0.039, "Hartree–Fock": 0.126, "MP2": 0.067, "CCSD(T)": 0.066, "ZBL": 0.154, "Kr–C": 0.094, "Molière": 0.094}], "closest_approach": {"about": "The turning point of a head-on collision with that energy in the centre-of-mass frame, by interpolating each method's energies.", "values": [{"energy_eV": 1, "distance_Å": {"r²SCAN": 1.897, "LDA": 1.807, "PBE0": 1.924, "ωB97M-V": 1.936, "Hartree–Fock": 2.038, "MP2": 1.987, "CCSD(T)": 1.955, "ZBL": 2.37, "Kr–C": 2.367, "Molière": 2.425}, "formulas'_errors_in_%_of_r²SCAN's_distance": {"ZBL": 24.9, "Kr–C": 24.8, "Molière": 27.8}, "of_the_methods_but_Hartree–Fock": {"spread_in_%_of_r²SCAN's_distance": 9.5, "against_ZBL": "all stop the atoms closer together"}}, {"energy_eV": 3, "distance_Å": {"r²SCAN": 1.634, "LDA": 1.59, "PBE0": 1.642, "ωB97M-V": 1.65, "Hartree–Fock": 1.691, "MP2": 1.665, "CCSD(T)": 1.658, "ZBL": 1.923, "Kr–C": 1.975, "Molière": 2.053}, "formulas'_errors_in_%_of_r²SCAN's_distance": {"ZBL": 17.7, "Kr–C": 20.8, "Molière": 25.7}, "of_the_methods_but_Hartree–Fock": {"spread_in_%_of_r²SCAN's_distance": 4.6, "against_ZBL": "all stop the atoms closer together"}}, {"energy_eV": 10, "distance_Å": {"r²SCAN": 1.369, "LDA": 1.346, "PBE0": 1.371, "ωB97M-V": 1.376, "Hartree–Fock": 1.4, "MP2": 1.381, "CCSD(T)": 1.381, "ZBL": 1.496, "Kr–C": 1.564, "Molière": 1.658}, "formulas'_errors_in_%_of_r²SCAN's_distance": {"ZBL": 9.3, "Kr–C": 14.2, "Molière": 21.1}, "of_the_methods_but_Hartree–Fock": {"spread_in_%_of_r²SCAN's_distance": 2.5, "against_ZBL": "all stop the atoms closer together"}}, {"energy_eV": 30, "distance_Å": {"r²SCAN": 1.116, "LDA": 1.102, "PBE0": 1.116, "ωB97M-V": 1.119, "Hartree–Fock": 1.134, "MP2": 1.121, "CCSD(T)": 1.122, "ZBL": 1.157, "Kr–C": 1.216, "Molière": 1.313}, "formulas'_errors_in_%_of_r²SCAN's_distance": {"ZBL": 3.8, "Kr–C": 9.0, "Molière": 17.7}, "of_the_methods_but_Hartree–Fock": {"spread_in_%_of_r²SCAN's_distance": 1.8, "against_ZBL": "all stop the atoms closer together"}}, {"energy_eV": 100, "distance_Å": {"r²SCAN": 0.811, "LDA": 0.805, "PBE0": 0.811, "ωB97M-V": 0.813, "Hartree–Fock": 0.816, "MP2": 0.813, "CCSD(T)": 0.813, "ZBL": 0.838, "Kr–C": 0.88, "Molière": 0.959}, "formulas'_errors_in_%_of_r²SCAN's_distance": {"ZBL": 3.3, "Kr–C": 8.5, "Molière": 18.2}, "of_the_methods_but_Hartree–Fock": {"spread_in_%_of_r²SCAN's_distance": 1.0, "against_ZBL": "all stop the atoms closer together"}}, {"energy_eV": 300, "distance_Å": {"r²SCAN": 0.59, "LDA": 0.588, "PBE0": 0.59, "ωB97M-V": 0.591, "Hartree–Fock": 0.592, "MP2": 0.591, "CCSD(T)": 0.591, "ZBL": 0.594, "Kr–C": 0.624, "Molière": 0.668}, "formulas'_errors_in_%_of_r²SCAN's_distance": {"ZBL": 0.6, "Kr–C": 5.7, "Molière": 13.1}, "of_the_methods_but_Hartree–Fock": {"spread_in_%_of_r²SCAN's_distance": 0.5, "against_ZBL": "all stop the atoms closer together"}}, {"energy_eV": 1000, "distance_Å": {"r²SCAN": 0.3943, "LDA": 0.3931, "PBE0": 0.3942, "ωB97M-V": 0.3945, "Hartree–Fock": 0.3953, "MP2": 0.3944, "CCSD(T)": 0.3946, "ZBL": 0.3834, "Kr–C": 0.4001, "Molière": 0.4082}, "formulas'_errors_in_%_of_r²SCAN's_distance": {"ZBL": -2.8, "Kr–C": 1.5, "Molière": 3.5}, "of_the_methods_but_Hartree–Fock": {"spread_in_%_of_r²SCAN's_distance": 0.4, "against_ZBL": "all stop the atoms farther apart"}}, {"energy_eV": 3000, "distance_Å": {"r²SCAN": 0.2409, "LDA": 0.2405, "PBE0": 0.2409, "ωB97M-V": 0.241, "Hartree–Fock": 0.2412, "MP2": 0.2409, "CCSD(T)": 0.241, "ZBL": 0.2384, "Kr–C": 0.2452, "Molière": 0.2417}, "formulas'_errors_in_%_of_r²SCAN's_distance": {"ZBL": -1.0, "Kr–C": 1.8, "Molière": 0.3}, "of_the_methods_but_Hartree–Fock": {"spread_in_%_of_r²SCAN's_distance": 0.2, "against_ZBL": "all stop the atoms farther apart"}}]}, "momentum_transfer_cross_section": {"about": "The classical scattering integral of 1 − cos θ over the impact area, at that energy in the centre-of-mass frame, by our own quadrature. A calculated curve counts only where it's positive, so the pair's attraction is left out. The nuclear stopping is the energy that the moving atom loses to one at rest, integrated over the impact area, and so is that area times half its loss in a head-on collision. It's for the elements' mean masses, and leaves out electronic stopping.", "values": [{"energy_eV": 100, "area_Å²": {"r²SCAN": 2.58, "LDA": 2.54, "PBE0": 2.57, "ωB97M-V": 2.59, "Hartree–Fock": 2.62, "MP2": 2.59, "CCSD(T)": 2.6, "ZBL": 2.72, "Kr–C": 3.01, "Molière": 3.56}, "formulas'_errors_in_%_of_r²SCAN's_area": {"ZBL": 5.4, "Kr–C": 16.6, "Molière": 38.1}, "nuclear_stopping": {"Ne on Sc": {"energy_in_the_laboratory_eV": 145, "eV_Å²": {"r²SCAN": 160.0, "ZBL": 168.0}}, "Sc on Ne": {"energy_in_the_laboratory_eV": 323, "eV_Å²": {"r²SCAN": 356.0, "ZBL": 375.0}}}}, {"energy_eV": 300, "area_Å²": {"r²SCAN": 1.37, "LDA": 1.36, "PBE0": 1.37, "ωB97M-V": 1.38, "Hartree–Fock": 1.38, "MP2": 1.38, "CCSD(T)": 1.38, "ZBL": 1.43, "Kr–C": 1.58, "Molière": 1.85}, "formulas'_errors_in_%_of_r²SCAN's_area": {"ZBL": 3.9, "Kr–C": 14.8, "Molière": 34.6}, "nuclear_stopping": {"Ne on Sc": {"energy_in_the_laboratory_eV": 435, "eV_Å²": {"r²SCAN": 255.0, "ZBL": 265.0}}, "Sc on Ne": {"energy_in_the_laboratory_eV": 968, "eV_Å²": {"r²SCAN": 569.0, "ZBL": 591.0}}}}, {"energy_eV": 1000, "area_Å²": {"r²SCAN": 0.654, "LDA": 0.651, "PBE0": 0.654, "ωB97M-V": 0.655, "Hartree–Fock": 0.657, "MP2": 0.654, "CCSD(T)": 0.655, "ZBL": 0.629, "Kr–C": 0.69, "Molière": 0.754}, "formulas'_errors_in_%_of_r²SCAN's_area": {"ZBL": -3.9, "Kr–C": 5.5, "Molière": 15.3}, "nuclear_stopping": {"Ne on Sc": {"energy_in_the_laboratory_eV": 1449, "eV_Å²": {"r²SCAN": 405.0, "ZBL": 390.0}}, "Sc on Ne": {"energy_in_the_laboratory_eV": 3228, "eV_Å²": {"r²SCAN": 903.0, "ZBL": 868.0}}}}, {"energy_eV": 3000, "area_Å²": {"r²SCAN": 0.271, "LDA": 0.27, "PBE0": 0.271, "ωB97M-V": 0.271, "Hartree–Fock": 0.272, "MP2": 0.271, "CCSD(T)": 0.271, "ZBL": 0.263, "Kr–C": 0.282, "Molière": 0.284}, "formulas'_errors_in_%_of_r²SCAN's_area": {"ZBL": -3.1, "Kr–C": 4.1, "Molière": 4.9}, "nuclear_stopping": {"Ne on Sc": {"energy_in_the_laboratory_eV": 4347, "eV_Å²": {"r²SCAN": 504.0, "ZBL": 488.0}}, "Sc on Ne": {"energy_in_the_laboratory_eV": 9683, "eV_Å²": {"r²SCAN": 1120.0, "ZBL": 1090.0}}}}]}, "electronic_states": {"about": "In r²SCAN. The screening is the energy as a share of the bare nuclei's repulsion. The spin is the excess of electrons with one spin over those with the other, or 2S. Where S² is well over S(S + 1), the determinant mixes several spin states, and its spin needn't be the true ground state's. Other methods' spins are given where their lowest configuration's differs. A dipole is positive if the second atom's end is. The next configuration's energy is over the lowest's, and is given only where one that was run lies within 1 eV. It has to differ in its numbers of σ, π, δ or φ electrons, or of doubly filled orbitals.", "values": [{"distance_Å": 0.125, "screening": 0.434, "electrons": "15 σ, 12 π, 4 δ", "spin": 1, "S²": 0.75, "highest_filled_level_eV": -3.23, "dipole_D": -1.77, "starts_tried": 5}, {"distance_Å": 0.15, "screening": 0.38, "electrons": "15 σ, 12 π, 4 δ", "spin": 1, "S²": 0.75, "highest_filled_level_eV": -3.02, "dipole_D": -2.23, "starts_tried": 6}, {"distance_Å": 0.2, "screening": 0.293, "electrons": "15 σ, 12 π, 4 δ", "spin": 1, "S²": 0.75, "highest_filled_level_eV": -2.77, "dipole_D": -2.64, "next_configuration_eV": 0.94, "starts_tried": 6}, {"distance_Å": 0.25, "screening": 0.229, "electrons": "15 σ, 12 π, 4 δ", "spin": 1, "S²": 0.76, "highest_filled_level_eV": -2.73, "dipole_D": 2.99, "starts_tried": 6}, {"distance_Å": 0.3, "screening": 0.184, "electrons": "15 σ, 12 π, 4 δ", "spin": 1, "S²": 0.75, "highest_filled_level_eV": -3.58, "dipole_D": 1.72, "starts_tried": 6}, {"distance_Å": 0.35, "screening": 0.152, "electrons": "15 σ, 12 π, 4 δ", "spin": 1, "S²": 0.75, "highest_filled_level_eV": -4.1, "dipole_D": 1.03, "starts_tried": 9}, {"distance_Å": 0.4, "screening": 0.128, "electrons": "15 σ, 12 π, 4 δ", "spin": 1, "S²": 0.75, "highest_filled_level_eV": -4.22, "dipole_D": 1.04, "starts_tried": 13}, {"distance_Å": 0.45, "screening": 0.106, "electrons": "16 σ, 12 π, 3 δ", "spin": 1, "S²": 1.06, "highest_filled_level_eV": -4.17, "dipole_D": 1.7, "next_configuration_eV": 0.47, "starts_tried": 21}, {"distance_Å": 0.5, "screening": 0.0858, "electrons": "17 σ, 12 π, 2 δ", "spin": 3, "S²": 3.76, "highest_filled_level_eV": -4.05, "dipole_D": 1.23, "next_configuration_eV": 0.51, "starts_tried": 23}, {"distance_Å": 0.6, "screening": 0.0564, "electrons": "17 σ, 12 π, 2 δ", "spin": 3, "S²": 3.75, "highest_filled_level_eV": -3.72, "dipole_D": 0.99, "next_configuration_eV": 0.83, "starts_tried": 21}, {"distance_Å": 0.7, "screening": 0.0386, "electrons": "17 σ, 12 π, 2 δ", "spin": 3, "S²": 3.75, "highest_filled_level_eV": -2.96, "dipole_D": 1.06, "next_configuration_eV": 0.75, "starts_tried": 26}, {"distance_Å": 0.8, "screening": 0.0277, "electrons": "17 σ, 12 π, 2 δ", "spin": 3, "S²": 3.75, "highest_filled_level_eV": -2.45, "dipole_D": 0.34, "spin_in_other_methods": {"ωB97M-V": 1, "CCSD(T)": 1}, "next_configuration_eV": 0.33, "starts_tried": 24}, {"distance_Å": 0.9, "screening": 0.0208, "electrons": "18 σ, 12 π, 1 δ", "spin": 1, "S²": 0.79, "highest_filled_level_eV": -3.67, "dipole_D": -0.21, "spin_in_other_methods": {"Hartree–Fock": 3}, "next_configuration_eV": 0.32, "starts_tried": 20}, {"distance_Å": 1.0, "screening": 0.0157, "electrons": "18 σ, 12 π, 1 δ", "spin": 1, "S²": 0.77, "highest_filled_level_eV": -3.6, "dipole_D": -1.0, "next_configuration_eV": 0.72, "starts_tried": 15}, {"distance_Å": 1.1, "screening": 0.0116, "electrons": "18 σ, 12 π, 1 δ", "spin": 1, "S²": 0.77, "highest_filled_level_eV": -3.36, "dipole_D": -1.4, "next_configuration_eV": 0.95, "starts_tried": 16}, {"distance_Å": 1.2, "screening": 0.00837, "electrons": "18 σ, 12 π, 1 δ", "spin": 1, "S²": 0.77, "highest_filled_level_eV": -3.17, "dipole_D": -1.53, "starts_tried": 15}, {"distance_Å": 1.3, "screening": 0.00586, "electrons": "18 σ, 12 π, 1 δ", "spin": 1, "S²": 0.77, "highest_filled_level_eV": -3.14, "dipole_D": -1.57, "next_configuration_eV": 0.93, "starts_tried": 16}, {"distance_Å": 1.4, "screening": 0.00403, "electrons": "18 σ, 12 π, 1 δ", "spin": 1, "S²": 0.78, "highest_filled_level_eV": -3.18, "dipole_D": -1.63, "next_configuration_eV": 0.75, "starts_tried": 18}, {"distance_Å": 1.5, "screening": 0.00274, "electrons": "18 σ, 12 π, 1 δ", "spin": 1, "S²": 0.79, "highest_filled_level_eV": -3.25, "dipole_D": -1.73, "next_configuration_eV": 0.58, "starts_tried": 14}, {"distance_Å": 1.6, "screening": 0.00185, "electrons": "18 σ, 12 π, 1 δ", "spin": 1, "S²": 0.81, "highest_filled_level_eV": -3.33, "dipole_D": -1.86, "next_configuration_eV": 0.43, "starts_tried": 14}, {"distance_Å": 1.8, "screening": 0.000869, "electrons": "18 σ, 12 π, 1 δ", "spin": 1, "S²": 0.88, "highest_filled_level_eV": -3.48, "dipole_D": -2.16, "next_configuration_eV": 0.2, "starts_tried": 18}, {"distance_Å": 2.0, "screening": 0.000464, "electrons": "18 σ, 12 π, 1 δ", "spin": 1, "S²": 0.96, "highest_filled_level_eV": -3.51, "dipole_D": -2.39, "next_configuration_eV": 0.07, "starts_tried": 21}, {"distance_Å": 2.2, "screening": 0.000298, "electrons": "18 σ, 13 π", "spin": 1, "S²": 1.22, "highest_filled_level_eV": -3.33, "dipole_D": -1.75, "next_configuration_eV": 0.01, "starts_tried": 19}, {"distance_Å": 2.4, "screening": 0.000198, "electrons": "18 σ, 13 π", "spin": 1, "S²": 1.23, "highest_filled_level_eV": -3.45, "dipole_D": -1.52, "next_configuration_eV": 0.06, "starts_tried": 18}, {"distance_Å": 2.6, "screening": 0.000141, "electrons": "18 σ, 13 π", "spin": 1, "S²": 1.23, "highest_filled_level_eV": -3.52, "dipole_D": -1.26, "next_configuration_eV": 0.08, "starts_tried": 18}, {"distance_Å": 2.8, "screening": 0.000101, "electrons": "18 σ, 13 π", "spin": 1, "S²": 1.23, "highest_filled_level_eV": -3.57, "dipole_D": -1.0, "next_configuration_eV": 0.07, "starts_tried": 18}, {"distance_Å": 3.0, "screening": 6.99e-05, "electrons": "18 σ, 13 π", "spin": 1, "S²": 1.22, "highest_filled_level_eV": -3.61, "dipole_D": -0.76, "next_configuration_eV": 0.06, "starts_tried": 20}, {"distance_Å": 3.25, "screening": 4.12e-05, "electrons": "18 σ, 13 π", "spin": 1, "S²": 1.22, "highest_filled_level_eV": -3.64, "dipole_D": -0.52, "next_configuration_eV": 0.03, "starts_tried": 20}]}, "convergence_with_the_basis": [{"distance_Å": 0.25, "r²SCAN_eV": {"double_zeta": 2793.5, "triple_zeta": 2769.5, "quadruple_zeta": 2768.7}, "triple_over_quadruple_in_%": 0.0}, {"distance_Å": 0.6, "r²SCAN_eV": {"double_zeta": 289.7, "triple_zeta": 284.2, "quadruple_zeta": 283.9}, "triple_over_quadruple_in_%": 0.1}, {"distance_Å": 1.1, "r²SCAN_eV": {"double_zeta": 32.84, "triple_zeta": 31.96, "quadruple_zeta": 31.9}, "triple_over_quadruple_in_%": 0.2}, {"distance_Å": 1.6, "r²SCAN_eV": {"double_zeta": 3.587, "triple_zeta": 3.498, "quadruple_zeta": 3.491}, "triple_over_quadruple_in_%": 0.2}], "against_VASP": {"about": "How close VASP's PAW files can come. These are other runs than those above: r²SCAN without spin and with Fermi smearing of 0.3 eV, for the pair and its atoms, so that both codes treat spin and occupations alike. The values are free energies. VASP had its PBE-made files, a cubic box of 11 Å and the stated cutoff. Its error is against PySCF with all electrons, and includes those of its frozen cores, its overlapping spheres, its cutoff and its box, and that of PySCF's basis. The box's reached 3.5% in tests with Cs, at 3 eV. VASP's error is given as a percentage only where the all-electron repulsion is over 3 eV. A null is a run that didn't converge or finish, as VASP's may not where its spheres overlap far.", "values": [{"distance_Å": 0.7, "all_electrons_eV": 167.0, "VASP_eV": {"Ne and Sc at 400 eV": 143.6, "Ne and Sc_sv at 400 eV": 275.0, "Ne_GW and Sc_sv_GW at 900 eV": 216.4}, "error_in_%": {"Ne and Sc at 400 eV": -14.0, "Ne and Sc_sv at 400 eV": 64.7, "Ne_GW and Sc_sv_GW at 900 eV": 29.6}}, {"distance_Å": 0.8, "all_electrons_eV": 104.9, "VASP_eV": {"Ne and Sc at 400 eV": 103.7, "Ne and Sc_sv at 400 eV": 176.5, "Ne_GW and Sc_sv_GW at 900 eV": 129.7}, "error_in_%": {"Ne and Sc at 400 eV": -1.1, "Ne and Sc_sv at 400 eV": 68.3, "Ne_GW and Sc_sv_GW at 900 eV": 23.7}}, {"distance_Å": 0.9, "all_electrons_eV": 69.72, "VASP_eV": {"Ne and Sc at 400 eV": 73.67, "Ne and Sc_sv at 400 eV": 109.5, "Ne_GW and Sc_sv_GW at 900 eV": 80.03}, "error_in_%": {"Ne and Sc at 400 eV": 5.7, "Ne and Sc_sv at 400 eV": 57.1, "Ne_GW and Sc_sv_GW at 900 eV": 14.8}}, {"distance_Å": 1.0, "all_electrons_eV": 47.46, "VASP_eV": {"Ne and Sc at 400 eV": 49.12, "Ne and Sc_sv at 400 eV": 64.78, "Ne_GW and Sc_sv_GW at 900 eV": 50.99}, "error_in_%": {"Ne and Sc at 400 eV": 3.5, "Ne and Sc_sv at 400 eV": 36.5, "Ne_GW and Sc_sv_GW at 900 eV": 7.4}}, {"distance_Å": 1.1, "all_electrons_eV": 32.02, "VASP_eV": {"Ne and Sc at 400 eV": 31.27, "Ne and Sc_sv at 400 eV": 38.08, "Ne_GW and Sc_sv_GW at 900 eV": 33.11}, "error_in_%": {"Ne and Sc at 400 eV": -2.3, "Ne and Sc_sv at 400 eV": 18.9, "Ne_GW and Sc_sv_GW at 900 eV": 3.4}}, {"distance_Å": 1.2, "all_electrons_eV": 21.16, "VASP_eV": {"Ne and Sc at 400 eV": 19.56, "Ne and Sc_sv at 400 eV": 22.79, "Ne_GW and Sc_sv_GW at 900 eV": 21.52}, "error_in_%": {"Ne and Sc at 400 eV": -7.6, "Ne and Sc_sv at 400 eV": 7.7, "Ne_GW and Sc_sv_GW at 900 eV": 1.7}}, {"distance_Å": 1.3, "all_electrons_eV": 13.72, "VASP_eV": {"Ne and Sc at 400 eV": 12.18, "Ne and Sc_sv at 400 eV": 14.12, "Ne_GW and Sc_sv_GW at 900 eV": 13.87}, "error_in_%": {"Ne and Sc at 400 eV": -11.2, "Ne and Sc_sv at 400 eV": 2.9, "Ne_GW and Sc_sv_GW at 900 eV": 1.1}}, {"distance_Å": 1.4, "all_electrons_eV": 8.793, "VASP_eV": {"Ne and Sc at 400 eV": 7.637, "Ne and Sc_sv at 400 eV": 9.002, "Ne_GW and Sc_sv_GW at 900 eV": 8.866}, "error_in_%": {"Ne and Sc at 400 eV": -13.1, "Ne and Sc_sv at 400 eV": 2.4, "Ne_GW and Sc_sv_GW at 900 eV": 0.8}}, {"distance_Å": 1.5, "all_electrons_eV": 5.595, "VASP_eV": {"Ne and Sc at 400 eV": 4.872, "Ne and Sc_sv at 400 eV": 5.793, "Ne_GW and Sc_sv_GW at 900 eV": 5.634}, "error_in_%": {"Ne and Sc at 400 eV": -12.9, "Ne and Sc_sv at 400 eV": 3.5, "Ne_GW and Sc_sv_GW at 900 eV": 0.7}}, {"distance_Å": 1.6, "all_electrons_eV": 3.555, "VASP_eV": {"Ne and Sc at 400 eV": 3.135, "Ne and Sc_sv at 400 eV": 3.718, "Ne_GW and Sc_sv_GW at 900 eV": 3.574}, "error_in_%": {"Ne and Sc at 400 eV": -11.8, "Ne and Sc_sv at 400 eV": 4.6, "Ne_GW and Sc_sv_GW at 900 eV": 0.5}}, {"distance_Å": 1.8, "all_electrons_eV": 1.473, "VASP_eV": {"Ne and Sc at 400 eV": 1.299, "Ne and Sc_sv at 400 eV": 1.558, "Ne_GW and Sc_sv_GW at 900 eV": 1.474}}]}, "run_times": ["a free atom's levels in PySCF, in r²SCAN and then Hartree–Fock, to choose its frozen core, 2 runs (1 atoms): 2 to 15 s each on 16 vCPUs (AMD EPYC).", "all-electron runs of a free atom in PySCF: a search of its configurations in r²SCAN, and then LDA, PBE0, ωB97M-V, Hartree–Fock, MP2 and CCSD(T), 2 runs (1 atoms): 5 to 141 s each on 16 vCPUs (AMD EPYC).", "all-electron runs of the pair at each distance in PySCF: a search of its configurations in r²SCAN, and then LDA, PBE0, ωB97M-V, Hartree–Fock, MP2 and CCSD(T) (2 atoms): 4,797 s on 16 vCPUs (AMD EPYC).", "a search of the pair's configurations, in all-electron Hartree–Fock in PySCF (2 atoms): 414 s on 16 vCPUs (AMD EPYC).", "all-electron runs of a free atom in PySCF, from each high-spin filling of its s and d orbitals: r²SCAN, LDA, PBE0, ωB97M-V, Hartree–Fock, MP2 and CCSD(T) (1 atoms): 102 s on 16 vCPUs (AMD EPYC).", "all-electron r²SCAN single points without spin in PySCF, of the pair and its atoms (2 atoms): 67 s on 16 vCPUs (AMD EPYC)."]}